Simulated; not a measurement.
{"material": "amorphous Mg₀.₇Hf₀.₃O₀.₉₅N₀.₂₄ on Si", "family": "amorphous insulators on silicon, germanium and other cubic channels", "design": {"channel": "Si", "host": "Mg", "guest": "Hf", "share": 0.3, "nitrogen": 0.2}, "what": "one periodic stack of amorphous Mg₀.₇Hf₀.₃O₀.₉₅N₀.₂₄ and Si(001), with two interfaces", "formula": "Hf19Mg44N18O71Si88", "method": "A stack is periodic, with two abrupt interfaces on Si(001), and has no native oxide, interlayer, hydrogen or fixed charge. The insulator has just enough extra anions to take the electrons of the faces' cut bonds. The insulator was melted and quenched between the faces by the learned potential PET-MAD, with every mass set to 25 u, under restraints that keep the channel whole, its back bonds free of anions, the anions apart and the film unpolarised. Then r²SCAN relaxed it for up to about eight steps at one k-point, with the channel's inner planes held, and lined up the two sides by the potentials at their atoms. The insulator's edges are medians over 6 cells of the glass alone, which PET-MAD quenched and r²SCAN relaxed. They are from PBE0 with 1/ε∞ of exact exchange, in one snapshot of PET-MAD's zero-point and 300 K vibrations. The channel's edges are HSE06's at r²SCAN's lattice, with the valence edge raised as spin–orbit coupling raises r²SCAN's. The code is our DFT code, but for the channel's lattice and spin–orbit shift and the glass's ε∞, which are VASP's.", "check_against_measurements": {"summary": "This method failed its check, against internal photoemission from one group on 12 channels and photoemission from seven groups on silicon. Between channels, a change in the insulator's conduction edge over the channel's valence edge was 0.68 eV off (root mean square), where 0.5 was allowed and predicting no change gives 0.70. A change of insulator was 0.69 eV off for electrons, against 0.64, and 0.87 for holes, against 0.92. Without silica, both were about twice as far off as predicting no change. Against internal photoemission, the conduction edges of insulators other than silica lay 0.5 eV too low on silicon, on average, and 0.5 eV too high on germanium. Barriers for holes were 0.7 eV too high on average, and Al₂O₃'s and HfO₂'s on silicon 0.9 to 2.3 eV too high. Nine of the alloy channels weren't compared, SiGe among them. The channel's gap, which the barrier for electrons subtracts, is unchecked, as are the density, the permittivity and the bonds.", "properties": {}}, "caveats": ["The potential feels no long-range field, and it sets where the ions near the interface end up, and so the interface's dipole. Melting eight pairs again in r²SCAN moved their mean barriers by up to 0.7 eV, and the standard errors leave that out.", "A stack has a gap if r²SCAN gives it over 0.3 eV at its one k-point. The others are averaged in, and the mean is unsound if they are the majority.", "By our own rule, a cell is partly crystallised if its cations' strongest Bragg peak is over half a perfect crystal's. Glassy ones have 0.15 to 0.4 of it, and some lie between.", "The hybrid's gaps of these glasses can miss those of real films by about 2 eV either way. Silica's is 9.9 eV against a measured 8.9 (Afanas'ev and Stesmans, 2000)."], "against_photoemission": "This very pair wasn't compared. In the check's MgO on Si, the insulator's conduction edge over the channel's valence edge is 0.80 eV below one group's measured value, and the barrier for holes is 0.31 eV above what follows from that group's gap of the insulator. Nitrogen moves the valence edge, and this design may miss by another amount.", "this_stack": {"electron_barrier_ev": 0.75, "hole_barrier_ev": 2.771, "r2scan_gap_at_one_k_point_ev": 1.037}, "mean_of_all_stacks": {"electron_barrier_ev": 1.097, "hole_barrier_ev": 2.432, "percent_with_a_gap": 90.0}, "partly_crystallised": false, "strongest_bragg_peak_of_the_cations": 0.32, "mean_atom_of_the_channel_faces": {"bonds_to_insulator_anions": 2.0, "bonds_to_insulator_cations": 0.125, "bonds_along_the_face": 0.0, "share_with_under_four_bonds": 0.0}, "largest_force_left_ev_angstrom": 0.075, "quench_ps": 14.4, "structure_from_learned_potential": {"lattice_angstrom": [[10.88, 0.0, 0.0], [0.0, 10.88, 0.0], [0.0, 0.0, 32.025]], "sites_fractional": [["Si", 0.0175, 0.0405, 0.4246], ["Si", 0.2343, 0.2391, 0.4278], ["Si", 0.0255, 0.5383, 0.422], ["Si", 0.2418, 0.7392, 0.4223], ["Si", 0.5191, 0.037, 0.4258], ["Si", 0.7196, 0.2398, 0.4283], ["Si", 0.5281, 0.5127, 0.4342], ["Si", 0.7283, 0.7343, 0.4274], ["Si", 0.1297, 0.383, 0.3843], ["Si", 0.372, 0.1315, 0.3825], ["Si", 0.1262, 0.8862, 0.3845], ["Si", 0.3852, 0.6203, 0.386], ["Si", 0.6276, 0.3846, 0.3836], ["Si", 0.8686, 0.1366, 0.3833], ["Si", 0.6237, 0.8823, 0.3857], ["Si", 0.8746, 0.637, 0.3823], ["Si", 0.0005, 0.2572, 0.3411], ["Si", 0.2524, 0.0031, 0.3399], ["Si", 0.0026, 0.7586, 0.3404], ["Si", 0.2565, 0.5022, 0.3409], ["Si", 0.5016, 0.2562, 0.341], ["Si", 0.7518, 0.0007, 0.3411], ["Si", 0.5016, 0.753, 0.3419], ["Si", 0.7543, 0.5035, 0.3403], ["Si", 0.125, 0.125, 0.2973], ["Si", 0.375, 0.375, 0.2973], ["Si", 0.125, 0.625, 0.2973], ["Si", 0.375, 0.875, 0.2973], ["Si", 0.625, 0.125, 0.2973], ["Si", 0.875, 0.375, 0.2973], ["Si", 0.625, 0.625, 0.2973], ["Si", 0.875, 0.875, 0.2973], ["Si", 0.0, 0.0, 0.2548], ["Si", 0.25, 0.25, 0.2548], ["Si", 0.0, 0.5, 0.2548], ["Si", 0.25, 0.75, 0.2548], ["Si", 0.5, 0.0, 0.2548], ["Si", 0.75, 0.25, 0.2548], ["Si", 0.5, 0.5, 0.2548], ["Si", 0.75, 0.75, 0.2548], ["Si", 0.125, 0.375, 0.2123], ["Si", 0.375, 0.125, 0.2123], ["Si", 0.125, 0.875, 0.2123], ["Si", 0.375, 0.625, 0.2123], ["Si", 0.625, 0.375, 0.2123], ["Si", 0.875, 0.125, 0.2123], ["Si", 0.625, 0.875, 0.2123], ["Si", 0.875, 0.625, 0.2123], ["Si", 0.0, 0.25, 0.1699], ["Si", 0.25, 0.0, 0.1699], ["Si", 0.0, 0.75, 0.1699], ["Si", 0.25, 0.5, 0.1699], ["Si", 0.5, 0.25, 0.1699], ["Si", 0.75, 0.0, 0.1699], ["Si", 0.5, 0.75, 0.1699], ["Si", 0.75, 0.5, 0.1699], ["Si", 0.125, 0.125, 0.1274], ["Si", 0.375, 0.375, 0.1274], ["Si", 0.125, 0.625, 0.1274], ["Si", 0.375, 0.875, 0.1274], ["Si", 0.625, 0.125, 0.1274], ["Si", 0.875, 0.375, 0.1274], ["Si", 0.625, 0.625, 0.1274], ["Si", 0.875, 0.875, 0.1274], ["Si", 0.0028, 0.9987, 0.0852], ["Si", 0.248, 0.2518, 0.0835], ["Si", 0.9991, 0.5034, 0.0839], ["Si", 0.2458, 0.7512, 0.0851], ["Si", 0.5051, 0.9998, 0.0842], ["Si", 0.7489, 0.2467, 0.0844], ["Si", 0.4996, 0.5016, 0.0849], ["Si", 0.7486, 0.749, 0.0836], ["Si", 0.1244, 0.3823, 0.0406], ["Si", 0.3806, 0.1257, 0.0423], ["Si", 0.1244, 0.8755, 0.0408], ["Si", 0.3695, 0.6264, 0.0438], ["Si", 0.6269, 0.3775, 0.0426], ["Si", 0.8781, 0.1201, 0.0432], ["Si", 0.6298, 0.8772, 0.0396], ["Si", 0.8696, 0.6224, 0.0399], ["Si", 0.9784, 0.2695, 0.0032], ["Si", 0.2774, 0.9798, 0.0016], ["Si", 0.9832, 0.7617, 0.9993], ["Si", 0.2721, 0.4859, 0.997], ["Si", 0.4826, 0.2755, 0.0006], ["Si", 0.7825, 0.9773, 0.9971], ["Si", 0.477, 0.7674, 0.0033], ["Si", 0.7669, 0.4729, 0.9966], ["Mg", 0.4763, 0.2497, 0.4854], ["Mg", 0.2124, 0.4416, 0.6173], ["Mg", 0.3943, 0.6778, 0.5785], ["Hf", 0.8951, 0.5747, 0.8512], ["O", 0.4206, 0.2758, 0.548], ["Mg", 0.1854, 0.6914, 0.5056], ["N", 0.0242, 0.8691, 0.6127], ["Mg", 0.1591, 0.4961, 0.7099], ["Mg", 0.0292, 0.2237, 0.5787], ["Hf", 0.3552, 0.1562, 0.5961], ["Mg", 0.3504, 0.7185, 0.7767], ["O", 0.2531, 0.7391, 0.8954], ["O", 0.2727, 0.7867, 0.5489], ["O", 0.739, 0.0381, 0.9531], ["O", 0.0303, 0.6963, 0.8669], ["O", 0.1857, 0.8994, 0.7076], ["N", 0.5081, 0.4428, 0.481], ["O", 0.4535, 0.9797, 0.4677], ["Hf", 0.9574, 0.5493, 0.6546], ["Mg", 0.7179, 0.3096, 0.7369], ["O", 0.5356, 0.7739, 0.544], ["Mg", 0.005, 0.7542, 0.7597], ["Mg", 0.6902, 0.4284, 0.5026], ["Mg", 0.0022, 0.0575, 0.836], ["O", 0.9045, 0.885, 0.7106], ["N", 0.6012, 0.1539, 0.4469], ["Mg", 0.8933, 0.173, 0.4981], ["Hf", 0.3405, 0.3817, 0.8786], ["O", 0.2977, 0.4949, 0.6718], ["Mg", 0.1173, 0.1192, 0.9188], ["Hf", 0.1503, 0.0207, 0.7529], ["Hf", 0.5182, 0.4053, 0.7854], ["Mg", 0.4668, 0.1173, 0.748], ["N", 0.869, 0.6807, 0.7973], ["Mg", 0.1209, 0.597, 0.9126], ["O", 0.9059, 0.9386, 0.8791], ["O", 0.0363, 0.5656, 0.5977], ["Mg", 0.2133, 0.5238, 0.8035], ["O", 0.5536, 0.992, 0.7802], ["Mg", 0.2214, 0.8838, 0.5982], ["N", 0.4817, 0.2428, 0.6339], ["Mg", 0.399, 0.1282, 0.9269], ["N", 0.06, 0.9196, 0.7948], ["Hf", 0.8798, 0.0045, 0.601], ["O", 0.1982, 0.2627, 0.5996], ["Mg", 0.9337, 0.7931, 0.9131], ["Hf", 0.5151, 0.8951, 0.842], ["Mg", 0.4108, 0.6386, 0.6694], ["O", 0.3728, 0.3752, 0.9938], ["N", 0.8143, 0.4277, 0.6489], ["O", 0.2523, 0.0368, 0.9544], ["O", 0.9278, 0.0938, 0.5494], ["O", 0.8825, 0.3711, 0.733], ["N", 0.8645, 0.3602, 0.9845], ["O", 0.1222, 0.199, 0.8166], ["Hf", 0.1612, 0.8138, 0.8383], ["O", 0.3391, 0.8512, 0.8191], ["O", 0.6369, 0.2547, 0.7889], ["Mg", 0.6921, 0.0871, 0.8018], ["Mg", 0.1288, 0.1352, 0.6579], ["O", 0.6331, 0.6246, 0.4443], ["O", 0.042, 0.6507, 0.7002], ["O", 0.532, 0.5093, 0.6458], ["O", 0.0632, 0.3977, 0.6657], ["O", 0.8648, 0.1314, 0.7911], ["O", 0.6991, 0.5109, 0.9522], ["Mg", 0.2902, 0.9045, 0.9122], ["Hf", 0.0083, 0.2953, 0.7707], ["O", 0.5051, 0.005, 0.6989], ["Mg", 0.9124, 0.8665, 0.5002], ["Mg", 0.7944, 0.8312, 0.8402], ["O", 0.307, 0.0936, 0.7757], ["O", 0.0362, 0.2122, 0.9611], ["O", 0.4314, 0.2979, 0.7385], ["O", 0.0338, 0.7083, 0.9554], ["Hf", 0.7123, 0.6216, 0.7724], ["N", 0.1544, 0.4039, 0.7625], ["N", 0.0481, 0.1553, 0.7222], ["O", 0.6605, 0.3783, 0.5604], ["O", 0.1294, 0.6432, 0.4394], ["Mg", 0.6806, 0.5439, 0.676], ["O", 0.195, 0.4666, 0.8608], ["Mg", 0.3314, 0.4203, 0.5158], ["O", 0.4191, 0.0018, 0.5612], ["Mg", 0.6496, 0.6646, 0.9228], ["O", 0.1204, 0.1434, 0.4402], ["O", 0.3746, 0.8703, 0.9845], ["O", 0.297, 0.782, 0.4683], ["O", 0.9586, 0.4881, 0.4642], ["Hf", 0.3543, 0.9082, 0.6765], ["O", 0.393, 0.3072, 0.825], ["N", 0.4135, 0.7639, 0.7205], ["O", 0.7368, 0.2701, 0.8905], ["O", 0.3636, 0.5018, 0.5783], ["Hf", 0.5111, 0.3899, 0.593], ["N", 0.3961, 0.7908, 0.6295], ["O", 0.6236, 0.4695, 0.7331], ["O", 0.7846, 0.2945, 0.4717], ["O", 0.5176, 0.695, 0.9618], ["Mg", 0.4351, 0.374, 0.6819], ["O", 0.9252, 0.3956, 0.8213], ["Mg", 0.6171, 0.375, 0.9215], ["O", 0.8199, 0.8471, 0.5546], ["O", 0.2591, 0.5303, 0.9481], ["O", 0.3002, 0.2832, 0.4704], ["Hf", 0.9064, 0.2785, 0.6749], ["O", 0.0153, 0.7175, 0.523], ["O", 0.484, 0.491, 0.895], ["Mg", 0.2754, 0.2732, 0.7751], ["Mg", 0.9034, 0.3217, 0.9247], ["Hf", 0.9376, 0.732, 0.5823], ["Hf", 0.789, 0.0787, 0.8952], ["Mg", 0.057, 0.3326, 0.8597], ["Hf", 0.4061, 0.8773, 0.5147], ["Mg", 0.7772, 0.8265, 0.6699], ["O", 0.9466, 0.0119, 0.4685], ["Mg", 0.8111, 0.4264, 0.5842], ["Mg", 0.7577, 0.3291, 0.8313], ["N", 0.6655, 0.4945, 0.8193], ["N", 0.2702, 0.0326, 0.6361], ["Mg", 0.5331, 0.6123, 0.8417], ["Mg", 0.5516, 0.8923, 0.5981], ["O", 0.7546, 0.1724, 0.6998], ["N", 0.5968, 0.7523, 0.7957], ["O", 0.9471, 0.3536, 0.5483], ["N", 0.6789, 0.9882, 0.8545], ["O", 0.4016, 0.551, 0.8014], ["Mg", 0.2787, 0.0976, 0.8424], ["O", 0.5245, 0.7465, 0.8812], ["O", 0.2687, 0.2237, 0.8973], ["Mg", 0.8822, 0.0543, 0.7316], ["O", 0.1621, 0.9836, 0.8739], ["N", 0.9571, 0.151, 0.6323], ["O", 0.8137, 0.5751, 0.5427], ["O", 0.963, 0.1793, 0.8845], ["Mg", 0.7072, 0.7235, 0.5253], ["O", 0.1778, 0.5152, 0.5181], ["O", 0.5169, 0.2431, 0.951], ["O", 0.8368, 0.686, 0.6359], ["O", 0.6858, 0.7149, 0.7107], ["Mg", 0.0446, 0.8304, 0.6764], ["Hf", 0.5663, 0.8426, 0.7384], ["Mg", 0.3909, 0.647, 0.9201], ["N", 0.7067, 0.9631, 0.6285], ["Mg", 0.6232, 0.1054, 0.6603], ["O", 0.1716, 0.6889, 0.7891], ["O", 0.7776, 0.7844, 0.4722], ["O", 0.4142, 0.0105, 0.8812], ["Hf", 0.9975, 0.5129, 0.5229], ["O", 0.88, 0.866, 0.98], ["O", 0.9783, 0.4653, 0.8977], ["O", 0.7928, 0.6949, 0.8872]]}, "structure_after_r2scan": {"lattice_angstrom": [[10.88, 0.0, 0.0], [0.0, 10.88, 0.0], [0.0, 0.0, 32.025]], "sites_fractional": [["Si", 0.0178, 0.038, 0.4238], ["Si", 0.2364, 0.2343, 0.426], ["Si", 0.0249, 0.5317, 0.4204], ["Si", 0.2371, 0.7368, 0.4204], ["Si", 0.5225, 0.0275, 0.4243], ["Si", 0.7201, 0.2353, 0.4275], ["Si", 0.5278, 0.5117, 0.434], ["Si", 0.7297, 0.731, 0.4256], ["Si", 0.1316, 0.3794, 0.3833], ["Si", 0.3739, 0.125, 0.3823], ["Si", 0.1236, 0.8842, 0.3836], ["Si", 0.3843, 0.6194, 0.3859], ["Si", 0.6267, 0.3824, 0.3841], ["Si", 0.8692, 0.1343, 0.383], ["Si", 0.6274, 0.8787, 0.3839], ["Si", 0.874, 0.6316, 0.3814], ["Si", 0.0004, 0.2554, 0.3405], ["Si", 0.2512, 0.0017, 0.3393], ["Si", 0.0009, 0.7561, 0.3398], ["Si", 0.2564, 0.5019, 0.3403], ["Si", 0.5009, 0.254, 0.3408], ["Si", 0.753, 0.0003, 0.3402], ["Si", 0.501, 0.7513, 0.3413], ["Si", 0.7516, 0.5007, 0.3396], ["Si", 0.125, 0.125, 0.2973], ["Si", 0.375, 0.375, 0.2973], ["Si", 0.125, 0.625, 0.2973], ["Si", 0.375, 0.875, 0.2973], ["Si", 0.625, 0.125, 0.2973], ["Si", 0.875, 0.375, 0.2973], ["Si", 0.625, 0.625, 0.2973], ["Si", 0.875, 0.875, 0.2973], ["Si", 0.0, 0.0, 0.2548], ["Si", 0.25, 0.25, 0.2548], ["Si", 0.0, 0.5, 0.2548], ["Si", 0.25, 0.75, 0.2548], ["Si", 0.5, 0.0, 0.2548], ["Si", 0.75, 0.25, 0.2548], ["Si", 0.5, 0.5, 0.2548], ["Si", 0.75, 0.75, 0.2548], ["Si", 0.125, 0.375, 0.2123], ["Si", 0.375, 0.125, 0.2123], ["Si", 0.125, 0.875, 0.2123], ["Si", 0.375, 0.625, 0.2123], ["Si", 0.625, 0.375, 0.2123], ["Si", 0.875, 0.125, 0.2123], ["Si", 0.625, 0.875, 0.2123], ["Si", 0.875, 0.625, 0.2123], ["Si", 0.0, 0.25, 0.1699], ["Si", 0.25, 0.0, 0.1699], ["Si", 0.0, 0.75, 0.1699], ["Si", 0.25, 0.5, 0.1699], ["Si", 0.5, 0.25, 0.1699], ["Si", 0.75, 0.0, 0.1699], ["Si", 0.5, 0.75, 0.1699], ["Si", 0.75, 0.5, 0.1699], ["Si", 0.125, 0.125, 0.1274], ["Si", 0.375, 0.375, 0.1274], ["Si", 0.125, 0.625, 0.1274], ["Si", 0.375, 0.875, 0.1274], ["Si", 0.625, 0.125, 0.1274], ["Si", 0.875, 0.375, 0.1274], ["Si", 0.625, 0.625, 0.1274], ["Si", 0.875, 0.875, 0.1274], ["Si", 0.0028, 0.9972, 0.0852], ["Si", 0.249, 0.25, 0.0837], ["Si", 0.9997, 0.5013, 0.0838], ["Si", 0.2473, 0.7485, 0.0854], ["Si", 0.5056, 0.9979, 0.0842], ["Si", 0.75, 0.2447, 0.0842], ["Si", 0.5009, 0.4983, 0.0848], ["Si", 0.75, 0.7469, 0.0836], ["Si", 0.1234, 0.3767, 0.0406], ["Si", 0.3774, 0.1199, 0.042], ["Si", 0.122, 0.8696, 0.0412], ["Si", 0.3686, 0.6205, 0.0439], ["Si", 0.6249, 0.3716, 0.0419], ["Si", 0.8772, 0.1157, 0.0425], ["Si", 0.6282, 0.8723, 0.0394], ["Si", 0.867, 0.6166, 0.0395], ["Si", 0.9786, 0.2636, 0.0027], ["Si", 0.2742, 0.9712, 0.002], ["Si", 0.9817, 0.7555, 0.9997], ["Si", 0.271, 0.4788, 0.9977], ["Si", 0.4793, 0.2678, 0.0004], ["Si", 0.7811, 0.9707, 0.9973], ["Si", 0.4757, 0.7602, 0.0034], ["Si", 0.7646, 0.4656, 0.9958], ["Mg", 0.48, 0.2465, 0.4829], ["Mg", 0.2133, 0.4215, 0.6153], ["Mg", 0.394, 0.662, 0.5756], ["Hf", 0.8908, 0.562, 0.8515], ["O", 0.4266, 0.2619, 0.5456], ["Mg", 0.1813, 0.6807, 0.5032], ["N", 0.021, 0.8538, 0.6122], ["Mg", 0.1579, 0.4761, 0.7081], ["Mg", 0.0317, 0.2044, 0.5778], ["Hf", 0.3508, 0.1426, 0.5927], ["Mg", 0.3508, 0.7007, 0.7766], ["O", 0.2526, 0.7235, 0.8943], ["O", 0.2721, 0.77, 0.5468], ["O", 0.7386, 0.0292, 0.9524], ["O", 0.0274, 0.6827, 0.8667], ["O", 0.1712, 0.9018, 0.7011], ["N", 0.5086, 0.4407, 0.4808], ["O", 0.4665, 0.9586, 0.4658], ["Hf", 0.9544, 0.5304, 0.6529], ["Mg", 0.7193, 0.2932, 0.7353], ["O", 0.5347, 0.7586, 0.5417], ["Mg", 0.0065, 0.7293, 0.7616], ["Mg", 0.6905, 0.4221, 0.5027], ["Mg", 0.0011, 0.0389, 0.8359], ["O", 0.8937, 0.8722, 0.7074], ["N", 0.601, 0.1479, 0.4445], ["Mg", 0.8945, 0.1745, 0.4993], ["Hf", 0.3385, 0.3622, 0.8775], ["O", 0.2967, 0.4776, 0.6701], ["Mg", 0.114, 0.106, 0.9189], ["Hf", 0.1446, 0.0055, 0.7528], ["Hf", 0.519, 0.3876, 0.7842], ["Mg", 0.4648, 0.0988, 0.746], ["N", 0.8628, 0.668, 0.7977], ["Mg", 0.1164, 0.5861, 0.9134], ["O", 0.9053, 0.927, 0.8791], ["O", 0.024, 0.5456, 0.5946], ["Mg", 0.2127, 0.5039, 0.8025], ["O", 0.555, 0.9767, 0.7782], ["Mg", 0.2177, 0.8656, 0.5952], ["N", 0.4775, 0.2263, 0.632], ["Mg", 0.3965, 0.1118, 0.9278], ["N", 0.0583, 0.8988, 0.7937], ["Hf", 0.8728, 0.9873, 0.5995], ["O", 0.2015, 0.2543, 0.59], ["Mg", 0.9319, 0.7828, 0.9134], ["Hf", 0.5141, 0.8775, 0.842], ["Mg", 0.409, 0.6218, 0.6675], ["O", 0.3736, 0.3706, 0.9914], ["N", 0.815, 0.4078, 0.6479], ["O", 0.2455, 0.0233, 0.9542], ["O", 0.9213, 0.0756, 0.5482], ["O", 0.884, 0.3538, 0.7316], ["N", 0.8649, 0.355, 0.9844], ["O", 0.1213, 0.1773, 0.8146], ["Hf", 0.162, 0.7964, 0.8383], ["O", 0.3378, 0.8367, 0.8181], ["O", 0.6398, 0.2406, 0.7884], ["Mg", 0.69, 0.0723, 0.8016], ["Mg", 0.1089, 0.0626, 0.6608], ["O", 0.6312, 0.6257, 0.4439], ["O", 0.0389, 0.6311, 0.6999], ["O", 0.5317, 0.4913, 0.645], ["O", 0.0648, 0.3822, 0.6629], ["O", 0.8633, 0.11, 0.7907], ["O", 0.6972, 0.5015, 0.9508], ["Mg", 0.2864, 0.8889, 0.9129], ["Hf", 0.0066, 0.2779, 0.7702], ["O", 0.5002, 0.9882, 0.6965], ["Mg", 0.9105, 0.8652, 0.5001], ["Mg", 0.7987, 0.8199, 0.8403], ["O", 0.3048, 0.0753, 0.7728], ["O", 0.0358, 0.2075, 0.9598], ["O", 0.4328, 0.2807, 0.737], ["O", 0.0333, 0.702, 0.9555], ["Hf", 0.7068, 0.607, 0.7721], ["N", 0.1541, 0.384, 0.7611], ["N", 0.0395, 0.1356, 0.7211], ["O", 0.6625, 0.3619, 0.56], ["O", 0.1267, 0.6383, 0.4377], ["Mg", 0.6797, 0.5243, 0.6749], ["O", 0.1934, 0.4456, 0.8597], ["Mg", 0.3291, 0.4074, 0.5154], ["O", 0.4176, 0.9875, 0.5584], ["Mg", 0.6491, 0.6586, 0.9233], ["O", 0.1226, 0.1396, 0.4385], ["O", 0.3731, 0.8633, 0.9846], ["O", 0.2894, 0.7801, 0.4667], ["O", 0.9603, 0.4787, 0.4626], ["Hf", 0.3505, 0.8937, 0.6733], ["O", 0.3934, 0.2887, 0.8241], ["N", 0.4024, 0.7526, 0.7188], ["O", 0.7345, 0.2574, 0.8902], ["O", 0.3638, 0.486, 0.5774], ["Hf", 0.5112, 0.3726, 0.5911], ["N", 0.394, 0.7739, 0.6273], ["O", 0.6263, 0.4539, 0.7329], ["O", 0.7815, 0.2883, 0.4716], ["O", 0.5151, 0.6885, 0.9614], ["Mg", 0.4322, 0.3553, 0.6797], ["O", 0.9242, 0.3794, 0.8201], ["Mg", 0.6146, 0.3626, 0.9221], ["O", 0.8154, 0.8322, 0.5538], ["O", 0.2534, 0.523, 0.9488], ["O", 0.3023, 0.2761, 0.469], ["Hf", 0.9139, 0.2582, 0.6738], ["O", 0.0129, 0.7059, 0.5224], ["O", 0.4779, 0.4741, 0.8942], ["Mg", 0.2766, 0.2549, 0.7743], ["Mg", 0.9018, 0.3096, 0.9249], ["Hf", 0.9337, 0.7174, 0.5806], ["Hf", 0.7869, 0.0666, 0.8945], ["Mg", 0.0535, 0.3169, 0.8593], ["Hf", 0.4065, 0.8632, 0.5125], ["Mg", 0.7673, 0.8112, 0.668], ["O", 0.9502, 0.0099, 0.4684], ["Mg", 0.8142, 0.4092, 0.5825], ["Mg", 0.7561, 0.3165, 0.8313], ["N", 0.6644, 0.481, 0.8194], ["N", 0.2669, 0.0156, 0.6315], ["Mg", 0.5285, 0.5935, 0.8418], ["Mg", 0.5466, 0.8784, 0.5948], ["O", 0.7536, 0.1556, 0.6982], ["N", 0.5835, 0.7336, 0.7936], ["O", 0.9471, 0.3322, 0.5446], ["N", 0.6774, 0.9721, 0.8543], ["O", 0.3996, 0.5312, 0.7999], ["Mg", 0.2777, 0.0792, 0.8425], ["O", 0.5242, 0.7297, 0.8805], ["O", 0.2666, 0.2052, 0.8962], ["Mg", 0.8737, 0.0372, 0.731], ["O", 0.1595, 0.9662, 0.8731], ["N", 0.9574, 0.1299, 0.631], ["O", 0.8091, 0.5587, 0.5395], ["O", 0.9617, 0.1659, 0.8836], ["Mg", 0.7052, 0.7105, 0.521], ["O", 0.1762, 0.5046, 0.5165], ["O", 0.5136, 0.231, 0.9508], ["O", 0.8362, 0.6706, 0.6357], ["O", 0.6772, 0.6994, 0.7094], ["Mg", 0.0319, 0.8043, 0.6761], ["Hf", 0.5589, 0.8257, 0.737], ["Mg", 0.3891, 0.6312, 0.9206], ["N", 0.7002, 0.9476, 0.6264], ["Mg", 0.6194, 0.0909, 0.6584], ["O", 0.1711, 0.6696, 0.7893], ["O", 0.7813, 0.7815, 0.4702], ["O", 0.4124, 0.9931, 0.8815], ["Hf", 0.9968, 0.4979, 0.5216], ["O", 0.8792, 0.8599, 0.98], ["O", 0.975, 0.4523, 0.8967], ["O", 0.7919, 0.685, 0.8873]]}, "definitions": "The barrier for holes is the channel's valence edge less the insulator's, and that for electrons is the insulator's conduction edge less the channel's. By our own rule, the glass's valence edge passes over one filled level for every 20 anions, which in oxides usually puts it 0.2 to 0.7 eV under the highest, and with nitrogen can put it further. Its conduction edge passes over up to as many empty levels that are spread over fewer than ten atoms.", "run_times": ["r²SCAN and HSE06 on the channel's crystal in our DFT code (8 atoms): 26 s on 16 vCPUs (Intel Xeon).", "melt, quench and vibrations of the glass with PET-MAD, 6 runs (124 atoms): 1,098 to 3,305 s each on 4 vCPUs (AMD EPYC, Intel Xeon).", "r²SCAN relaxation of the glass in our DFT code, 6 runs (124 atoms): 151 to 532 s each on 16 vCPUs (AMD EPYC, Intel Xeon).", "levels of the glass in our DFT code, once with HSE06 and twice with dielectric-dependent PBE0, 6 runs (124 atoms): 414 to 1,135 s each on 16 vCPUs (AMD EPYC, Intel Xeon).", "melt and quench of the insulator on the channel with PET-MAD, 10 runs (240 atoms): 863 to 1,317 s each on 16 vCPUs (AMD EPYC, Intel Xeon).", "r²SCAN relaxation of the stack in our DFT code, 10 runs (240 atoms): 145 to 435 s each on 16 vCPUs (AMD EPYC, Intel Xeon)."]}